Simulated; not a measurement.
{"formula": "Ba2HfTiO6", "space_group": "P4mm", "property": "point defect", "of": {"defect": "Hf on Ba's site"}, "method": {"name": "HSE06 supercell at one k-point, with the atoms held where r²SCAN left them after a search in PBEsol, and corrected for its size", "program": "VASP 6.6.1, with our DFT code for the band gap and the permittivities, and pydefect 0.10.1 for the correction"}, "notes": ["Charges from +2 to 0 were calculated, in a supercell of 80 atoms whose images lie 11.5 Å apart. There, at one mean-value k-point, away from Γ, VASP relaxed ten defect structures with PBEsol, and then, with r²SCAN, the best at each charge that the defect held. A relaxation stops, often at its first step in the second functional, once it is predicted to gain under 4 meV more in the first or 8 meV in the second, and that gain is counted. One that runs out of steps may have up to 50 meV left. The size correction (after Kumagai and Oba) uses a static permittivity of 24 to 56 by axis.", "Where Hf has a partly filled d or f shell, its levels are less sure, since its structures and spins come from semilocal functionals, and a hybrid too can misplace such a shell.", "Each charge's spin was chosen at a k-point that splits degenerate levels, and in PBEsol unless another came close there, so a higher one may be the true one. Only the nearest neighbours are listed, so longer bonds may be left out.", "In such a compound of Ti, HSE06's gap may be too wide as well as too narrow, and the levels' depths err with it.", "The remaining notes are on the crystal's structure and ground state.", "The gap in r²SCAN is typically 20 to 30% too narrow, by our tests."], "caution": "Some of these results are doubtful; see the notes after them.", "values": {"host_band_gap_eV": 4.05, "stable_charges": [2, 1, 0], "further_charges_may_be_stable": true, "transition_levels": [{"charges": "+2/+1", "above_valence_band_eV": 3.63, "below_conduction_band_eV": 0.42}, {"charges": "+1/0", "above_valence_band_eV": null, "below_conduction_band_eV": null}]}, "structure": {"cell": {"a": 5.75, "c": 4.173}, "sites": [["Ba", "2c", 0.5, 0, 0], ["Hf", "1a", 0, 0, 0.4912], ["Ti", "1b", 0.5, 0.5, 0.529], ["O", "1a", 0, 0, 0.9874], ["O", "1b", 0.5, 0.5, 0.9613], ["O", "4d", 0.257, 0.257, 0.4826]], "relaxed_in": "r²SCAN", "starting_structure": "a calculated one, made by putting other elements into a structure from the Materials Project or the Crystallography Open Database and relaxing it with the learned potential PET-OMat"}, "ground_state": {"method": "r²SCAN", "program": "our DFT code", "energy_above_hull_meV_per_atom": 2, "magnetic_order": "none"}, "notes_on_the_results": {"notes": ["VASP then ran HSE06 on two of the defect's structures and on the perfect cell, with the atoms held. Those are the states that were stable in r²SCAN or might become so, with any other spin that lay lowest in PBEsol but that neither of the two could hold, and the hybrid hasn't tested any other charge. The valence-band top is the perfect cell's highest level, moved by r²SCAN's step from its k-point to the true top, and the gap of 4.1 eV is HSE06's by our DFT code. These values leave out spin–orbit coupling, which hardly changes the ground state's gap.", "As the Fermi level rises through the gap, the defect's charge goes from +2 to +1, then 0. (+2/+1) lies 3.63 eV above the valence-band top and 0.42 eV below the conduction-band bottom. (+1/0) isn't settled: at a charge of 0, a further electron may well be held like the one before it, but this method can't show by how much. It isn't known whether the defect can turn negative.", "Counting from the valence-band top, the study from r²SCAN's energies, in the same gap, has (+2/+1) at 3.56 eV; (+1/0) not settled. That study's energy at a charge of +1 isn't plain r²SCAN's, whose self-interaction tends to spread a carrier. The trapped electron's energy is taken from its orbital, as calculated in the same structure without that carrier.", "At a charge of +2, it has 6 O at 2.01 to 2.30 Å, where Ba had 12 O at 2.86 to 2.97 Å and 2 Ti at 3.48 Å (of which 2 Ti are now 3.77 to 4.20 Å away and 6 O are now 3.28 to 3.89 Å away), and lies 0.9 Å off the site. At a charge of +1, with one unpaired electron and 86% of the atoms' spin on one Ti, it has 6 O at 2.01 to 2.33 Å, where Ba had 12 O at 2.86 to 2.97 Å and 2 Ti at 3.48 Å (of which 2 Ti are now 3.78 to 4.22 Å away and 6 O are now 3.29 to 3.90 Å away), and lies 0.9 Å off the site.", "At a charge of +1, HSE06 leaves a force of 0.7 eV/Å, net of any in the perfect cell, on an atom, so that state might gain up to some tenths of an eV by relaxing. With self-interaction taken out, the study in r²SCAN traps an electron 0.49 eV from the conduction-band bottom, at a charge of +1. Methods can differ by half an eV or more on such a carrier, even on one structure."], "on_the_method": {"known_error": "This sort of defect wasn't checked systematically, but donors' levels deeper than 0.1 eV were 0.3 eV from measured ones on average, and anion vacancies' 0.5 eV."}}, "run_times": {"this_property": ["Our DFT code, r²SCAN single point (10 atoms, 72 k-points): 6 s on 4 vCPUs (AMD EPYC 9R45).", "Our DFT code, HSE06 single point with band energies (10 atoms, 64 k-points, bands at 1 k-point): 40 s on 16 vCPUs (AMD EPYC).", "Our DFT code, r²SCAN single point with band energies (10 atoms, 175 k-points, bands at 4 k-points): 6 s on 4 vCPUs (AMD EPYC 9R45).", "Our DFT code, r²SCAN DFPT Γ-point phonons, permittivity and Born charges with their ground state (10 atoms, 175 k-points, further k-points of its own for the field's response): 68 s on 4 vCPUs (AMD EPYC 9R45).", "pydefect, finite-size charge corrections, 11 runs: 2 to 3 s each on 4 vCPUs, summing to 24 s.", "Its runs, timed or not, include those on the perfect crystal, and the semilocal search for the defect's structures."]}}